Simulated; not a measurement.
{"formula": "FeAl2O4", "space_group": "Fd-3m", "property": "relaxed structure and ground state", "method": {"name": "PBE0", "program": "dft", "in_general": "The crystal is relaxed with density functional theory in a plane-wave PAW code, using PBE0, a hybrid functional with a quarter of exact exchange, with spin. DFT starts from a learned potential's guess (PET-MAD or PET-OMat) where that lies near the starting structure, and from the starting structure too where the guess goes far. A few collinear magnetic orders are tried wherever a moment survives, and the relaxation keeps the starting symmetry unless such an order lowers it. All this is at 0 K, for perfectly ordered crystals, without zero-point energy, spin–orbit coupling, a Hubbard U or long-range dispersion forces. Here r²SCAN relaxes each crystal first and searches its magnetic orders. PBE0 then relaxes it again on a coarser k-mesh, and its energy is corrected to the usual mesh by the change that r²SCAN shows between the two. In HSE06, where we tested it, that leaves an error of about 2 meV per atom in an insulator, and up to 20 in a metal. Where both functionals give a crystal no moments and a gap of over 0.15 eV, and r²SCAN shows that the coarser mesh displaces its structure, that is corrected in the same way."}, "caution": "Some of these results are doubtful; see the notes after them.", "values": {"volume_Å3_per_atom": 9.63, "density_g_per_cm3": 4.28, "formation_energy_eV_per_atom": -2.731, "band_gap_eV": 4.19, "magnetic_order": "antiferromagnetic", "net_spin_moment_μB_per_formula_unit": 0.0, "largest_atomic_spin_moment_μB": 3.31}, "structure": {"origin_choice": 2, "cell": {"a": 8.138}, "sites": [["Fe", "8a", 0.125, 0.125, 0.125], ["Al", "16d", 0.5, 0.5, 0.5], ["O", "32e", 0.2653, 0.2653, 0.2653]], "relaxed_in": "PBE0", "starting_structure": "a calculated one from the Materials Project", "before_relaxation": {"space_group": "Fd-3m", "origin_choice": 2, "cell": {"a": 8.127}, "sites": [["Fe", "8a", 0.125, 0.125, 0.125], ["Al", "16d", 0.5, 0.5, 0.5], ["O", "32e", 0.2652, 0.2652, 0.2652]]}}, "notes_on_the_results": {"notes": ["Relaxed FeAl₂O₄: space group Fd-3m, 14 atoms in the primitive cell, 9.63 Å³ per atom, 4.28 g/cm³", "Neighbours: Fe has 4 O at 1.98 Å [FeO₄ tetrahedron]. Al has 6 O at 1.92 Å [AlO₆ octahedron, angles 82 to 98°]. O has 3 Al at 1.92 Å and 1 Fe at 1.98 Å. The shortest Al–Al distance is 2.88 Å, Fe–Al 3.37 Å and Fe–Fe 3.52 Å.", "Formation energy: −2.731 eV per atom, from ferromagnetic bcc Fe (space group Im-3m), fcc Al (space group Fm-3m) and O₂ molecules.", "Magnetism: undecided, since PBE0 can't rank its best parallel and opposed orders. The results here are for the one that is antiferromagnetic, with no net moment. Spins are opposed in all of the Fe–Fe pairs at 3.52 Å. The spins form alternating (100) layers, 2.0 Å apart. The moments within atomic spheres, whose radii are about 0.4 of each atom's shortest bond and so grow with it, are Fe ±3.31, O ±0.04 μB. r²SCAN searched the magnetic orders from 20 collinear starts, and its best with opposed spins was then relaxed in PBE0, as were parallel spins. In PBE0 it lies 16.4 meV per Fe below them, which is too little to rank them. The order that can't be ranked against this one has a net moment. The hybrid's coarser k-mesh shifts r²SCAN's own difference between the two by 83 meV per Fe, and may shift the hybrid's by much of that. So that difference isn't given as the energy between orders. In r²SCAN itself, the best order with opposed spins lies 25 meV per Fe below parallel spins.", "This order strains the crystal by up to 1.6% and shifts atoms by up to 0.02 Å, which is averaged out in the structure above.", "r²SCAN had relaxed the crystal to 9.61 Å³ per atom.", "Band gap (PBE0): 4.19 eV on the run's own k-mesh. The search for edges between its points didn't find this state of the orbitals again, so the gap may be smaller."], "on_the_method": {"caveats": ["The search for edges between its points didn't find this state of the orbitals again, so the gap may be smaller."]}}, "run_times": {"this_calculation": ["r²SCAN single point, 29 runs: from 3 s (14 atoms, 5×5×5 k-mesh, light settings) to 70 s (14 atoms, 7×7×7 k-mesh, spin-polarised) on 4 vCPUs, summing to 8.8 min.", "r²SCAN single point, 5 runs (28 atoms, spin-polarised): from 5 s (64 k-points, light settings) to 1.7 min (350 k-points) on 16 vCPUs, summing to 2.4 min.", "r²SCAN relaxation, 5 runs (spin-polarised): from 25 s (14 atoms, 7×7×7 k-mesh, 5 steps) to 90 s (14 atoms, 5×5×5 k-mesh, 10 steps) on 16 vCPUs, summing to 4.8 min.", "PBE0 single point, 4 runs (14 atoms, 4×4×4 k-mesh, spin-polarised): 40 s to 2.1 min each on 16 vCPUs, summing to 5.6 min.", "PBEsol+U single point, 4 runs (14 atoms, 16 k-points, spin-polarised): 5 to 10 s each on 4 vCPUs, summing to 29 s.", "PBEsol+U search for the lowest filling of the orbitals, 2 runs (14 atoms, 16 k-points, spin-polarised, light settings): 9 to 15 s each on 4 vCPUs (Intel Xeon).", "PBE0 relaxation, 2 runs (14 atoms, 4×4×4 k-mesh, spin-polarised): 1.8 min (4 steps) and 1.8 min (3 steps) on 16 vCPUs (AMD EPYC).", "r²SCAN single point with band energies, 5 runs (14 atoms, 7×7×7 k-mesh, bands at 91 k-points, spin-polarised): 25 to 50 s each on 16 vCPUs, summing to 3.0 min.", "Together these used 5.8 vCPU-hours."]}}